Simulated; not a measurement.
{"formula": "V6WRu5", "space_group": "Cmmm", "property": "Bader charges", "method": {"name": "r²SCAN, with Bader's analysis of the density", "program": "our DFT code", "known_error": "In our tests on over 100 crystals, our DFT code's and VASP's mean charges of an element differed by 0.01 e in the median, and by about 0.3 e at most, in perchlorates, where our DFT code's match a calculation with all the electrons."}, "notes": ["Sites are numbered by element in the order of the structure's list, and are given only where an element's atoms differ by 0.05 e or more.", "A Bader charge is not an oxidation state: in a salt it's usually smaller, and in an alloy it also counts how the atoms share the space.", "Our own script averages the atoms' charges, and gives any maximum of the density on a bond between two like atoms of a non-metal or metalloid to those atoms.", "Electrons between the atoms, as in an electride, count as an atom's unless the density has a maximum there.", "The values leave out spin–orbit coupling.", "The remaining notes are on the crystal's structure and ground state.", "r²SCAN can give a metal moments that are too large, or that the real one lacks, and can choose the wrong order."], "structure": {"cell": {"a": 4.245, "b": 12.766, "c": 6.008}, "sites": [["V", "4k", 0, 0, 0.2494], ["V", "8n", 0, 0.3349, 0.2494], ["W", "2b", 0.5, 0, 0], ["Ru", "2c", 0.5, 0, 0.5], ["Ru", "4i", 0, 0.1696, 0], ["Ru", "4j", 0, 0.1677, 0.5]], "relaxed_in": "r²SCAN", "starting_structure": "a calculated one from the Alexandria database"}, "values": {"mean_charges_e": {"V": 1.06, "W": -0.63, "Ru": -1.14}, "charges_of_unlike_sites_e": {"Ru1": -1.17, "Ru2": -1.16, "Ru3": -1.11}, "mean_basin_volumes_Å3": {"V": 9.4, "W": 17.6, "Ru": 17.7}}, "ground_state": {"method": "r²SCAN", "program": "our DFT code", "energy_above_hull_meV_per_atom": 20, "magnetic_order": "ferromagnetic"}, "run_times": {"this_property": ["Our DFT code, r²SCAN single point with Bader charges (12 atoms, 540 k-points, spin-polarised): 42 s on 16 vCPUs (AMD EPYC)."]}}